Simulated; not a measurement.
{"formula": "C26H36MnN2O14", "space_group": "P-1", "property": "relaxed structure and formation energy", "method": {"name": "r²SCAN+rVV10", "program": "dft", "known_error": "On molecular and organic crystals with hydrogen in our tests, none with a Hubbard U, it put 14 formation energies 0.1 eV per atom below their measured enthalpies, and made volumes 5% too small, on average. Its competing phases and elements may have used any of our builds. Put on one zero, their energies agreed within 0.13 meV per atom in nine of ten, but about one magnetic run in fifty ended in another state."}, "notes": ["The hull is built from a list of measured and predicted phases of these elements, in the same method. Most of those were relaxed by a learned potential and then loosely by DFT, which in a few left the potential's cell as it was.", "In our tests the cohesive energies of 22 transition metals missed by 0.4 eV per atom on average, and a compound carries its elements' errors in proportion.", "The formation energy leaves out zero-point energy, which matters with so much hydrogen.", "The cohesive energy is relative to free atoms, and not to free molecules.", "An organic compound can lie far above the hull and still keep, since its bonds change only over high barriers.", "The groups are judged by their atoms' distances, and leave out bonds to metals.", "A label such as H1 counts that element's sites, in the structure's order.", "The formation energy is relative to N₂ molecules, H₂ molecules, antiferromagnetic δ-Mn (lower in r²SCAN+rVV10 than its usual form), graphite and O₂ molecules.", "Our list of phases has no other structure of this formula, so none was compared.", "Without a U, the gap in r²SCAN+rVV10 of a compound with moments on an open d shell can be several times too narrow.", "r²SCAN+rVV10 can choose the wrong magnetic order, or give one to a crystal that really has none."], "caution": "Some of these results are doubtful; see the notes after them.", "values": {"formation_energy_eV_per_atom": -0.488, "energy_above_hull_meV_per_atom": 146, "cohesive_energy_eV_per_atom": 4.76, "band_gap_eV": 2.17, "gap_is_direct": false, "least_direct_gap_eV": 2.18, "density_g_per_cm3": 1.58, "volume_Å3_per_atom": 8.73, "magnetic_order": "ferromagnetic", "kind_of_order_is_decided_in_this_method": false, "net_moment_μB_per_formula_unit": 5.0, "covalent_groups_of_non_metals_per_formula_unit": {"C13H10NO3": 2, "H2O": 8}, "dimensions_of_bonding": 0, "is_polar": false, "nearest_neighbours_Å": {"H–O": 0.97, "H–C": 1.08, "C–O": 1.26, "N–C": 1.34, "C–C": 1.38, "Mn–O": 2.14}, "neighbours": {"N": "2 C at 1.34 Å (119° apart)", "H1, H2 and H13": "1 O at 0.98 to 0.99 Å, facing 1 O at 1.63 to 1.74 Å (O–H···O 166 to 177°)", "H3, H8, H11 and H15": "1 O at 0.97 to 0.98 Å, facing 1 O at 1.77 to 1.94 Å (O–H···O 165 to 169°)", "H4, H5, H6, H7, H10, H12, H14, H16, H17 and H18": "1 C at 1.08 to 1.10 Å", "H9": "1 O at 1.01 Å, facing 1 N at 1.72 Å (O–H···N 173°)", "Mn": "6 O (4 at 2.14 and 2 at 2.24 Å) [MnO₆ octahedron, angles 85 to 95°]", "C1": "2 O at 1.26 and 1.28 Å (123° apart) and 1 C at 1.48 Å", "C2, C4, C5, C6, C10, C12 and C13": "1 H at 1.08 to 1.09 Å and 2 C at 1.38 to 1.40 Å (C–C–C 118 to 121°)", "C3": "3 C (1 at 1.39, 1 at 1.40 and 1 at 1.48 Å)", "C7": "1 O at 1.36 Å and 2 C at 1.40 Å", "C8": "2 H at 1.10 Å (108° apart), 1 O at 1.42 Å and 1 C at 1.50 Å (O–C–C 108°)", "C9": "1 N at 1.34 Å and 2 C at 1.39 and 1.50 Å", "C11": "1 H at 1.08 Å, 1 N at 1.34 Å and 1 C at 1.39 Å (N–C–C 123°)", "O1, O4 and O5": "2 H at 0.98 to 1.01 Å (105 to 109° apart) and 1 Mn at 2.14 to 2.24 Å", "O2 and O3": "1 C at 1.26 to 1.28 Å", "O6": "2 C at 1.36 and 1.42 Å (119° apart)", "O7": "2 H at 0.97 Å (108° apart)"}, "lowest_mixture_of_other_formulas": [{"formula": "H2O", "space_group": "R-3", "share_of_atoms": 0.38, "formation_energy_eV_per_atom": -1.067, "structure_is_from": "the Materials Project"}, {"formula": "C", "share_of_atoms": 0.313}, {"formula": "NH3·H2O", "space_group": "Pbca", "share_of_atoms": 0.177, "formation_energy_eV_per_atom": -0.675}, {"formula": "CH4", "space_group": "I-43m", "share_of_atoms": 0.079, "formation_energy_eV_per_atom": -0.258, "structure_is_from": "the Materials Project"}, {"formula": "MnO(OH)", "space_group": "P2_1/c", "share_of_atoms": 0.051, "formation_energy_eV_per_atom": -1.754, "structure_is_from": "the Materials Project"}], "energy_above_that_mixture_meV_per_atom": 146}, "structure": {"cell": {"a": 7.168, "b": 7.496, "c": 13.514, "alpha": 85.7, "beta": 83.25, "gamma": 73.27}, "sites": [["N", "2i", 0.335, 0.763, 0.7524], ["H", "2i", 0.0119, 0.3455, 0.0744], ["H", "2i", 0.0907, 0.6272, 0.0256], ["H", "2i", 0.114, 0.1581, 0.8284], ["H", "2i", 0.1343, 0.5471, 0.409], ["H", "2i", 0.1286, 0.0434, 0.6382], ["H", "2i", 0.1845, 0.2945, 0.54], ["H", "2i", 0.1908, 0.1488, 0.1881], ["H", "2i", 0.197, 0.8091, 0.1463], ["H", "2i", 0.2595, 0.9542, 0.8252], ["H", "2i", 0.2368, 0.8966, 0.318], ["H", "2i", 0.3259, 0.1792, 0.9539], ["H", "2i", 0.3325, 0.6089, 0.5258], ["H", "2i", 0.3645, 0.8371, 0.0616], ["H", "2i", 0.3826, 0.0186, 0.6075], ["H", "2i", 0.3282, 0.3085, 0.0398], ["H", "2i", 0.3985, 0.6035, 0.8816], ["H", "2i", 0.4372, 0.3026, 0.6191], ["H", "2i", 0.4663, 0.3004, 0.8021], ["Mn", "1a", 0, 0, 0], ["C", "2i", 0.1232, 0.52, 0.2121], ["C", "2i", 0.157, 0.4043, 0.3895], ["C", "2i", 0.1562, 0.3671, 0.2902], ["C", "2i", 0.1868, 0.2621, 0.4632], ["C", "2i", 0.1875, 0.1825, 0.2649], ["C", "2i", 0.2162, 0.0396, 0.337], ["C", "2i", 0.216, 0.079, 0.4365], ["C", "2i", 0.2652, 0.9534, 0.6026], ["C", "2i", 0.317, 0.7643, 0.6549], ["C", "2i", 0.3495, 0.6015, 0.6045], ["C", "2i", 0.3875, 0.5988, 0.8026], ["C", "2i", 0.4057, 0.4319, 0.6572], ["C", "2i", 0.4248, 0.4295, 0.7581], ["O", "2i", 0.054, 0.7139, 0.9673], ["O", "2i", 0.0767, 0.6871, 0.2373], ["O", "2i", 0.1444, 0.475, 0.1212], ["O", "2i", 0.1987, 0.0619, 0.8698], ["O", "2i", 0.2321, 0.8961, 0.0943], ["O", "2i", 0.2476, 0.9288, 0.5012], ["O", "2i", 0.4064, 0.2418, 0.9831]], "relaxed_in": "r²SCAN+rVV10", "before_relaxation": {"source": "a measured one from the Crystallography Open Database", "space_group": "P-1", "cell": {"a": 7.489, "b": 7.641, "c": 13.791, "alpha": 84.5, "beta": 82.85, "gamma": 72.58}, "sites": [["N", "2i", 0.3274, 0.764, 0.7464], ["H", "2i", 0.0051, 0.3316, 0.0677], ["H", "2i", 0.0675, 0.6439, 0.0203], ["H", "2i", 0.104, 0.1423, 0.8419], ["H", "2i", 0.1365, 0.52, 0.4], ["H", "2i", 0.141, 0.028, 0.6258], ["H", "2i", 0.1871, 0.2832, 0.5218], ["H", "2i", 0.1897, 0.1559, 0.2003], ["H", "2i", 0.2064, 0.8233, 0.138], ["H", "2i", 0.2367, 0.9773, 0.8264], ["H", "2i", 0.2405, 0.9215, 0.3211], ["H", "2i", 0.3266, 0.2258, 0.9573], ["H", "2i", 0.3299, 0.6121, 0.5377], ["H", "2i", 0.3435, 0.846, 0.0668], ["H", "2i", 0.3559, 0.0144, 0.6035], ["H", "2i", 0.37, 0.304, 0.0337], ["H", "2i", 0.386, 0.5977, 0.8623], ["H", "2i", 0.418, 0.3294, 0.6261], ["H", "2i", 0.4437, 0.3264, 0.7922], ["Mn", "1a", 0, 0, 0], ["C", "2i", 0.1241, 0.5155, 0.2091], ["C", "2i", 0.158, 0.3995, 0.3839], ["C", "2i", 0.1596, 0.3621, 0.2872], ["C", "2i", 0.1883, 0.2577, 0.4571], ["C", "2i", 0.1898, 0.1824, 0.2647], ["C", "2i", 0.22, 0.042, 0.337], ["C", "2i", 0.22, 0.0797, 0.4326], ["C", "2i", 0.2618, 0.9533, 0.5977], ["C", "2i", 0.313, 0.7637, 0.6506], ["C", "2i", 0.3434, 0.6067, 0.6041], ["C", "2i", 0.3756, 0.6002, 0.7957], ["C", "2i", 0.3947, 0.4385, 0.6567], ["C", "2i", 0.4102, 0.4368, 0.7546], ["O", "2i", 0.0421, 0.7189, 0.9708], ["O", "2i", 0.0858, 0.6781, 0.2323], ["O", "2i", 0.14, 0.4713, 0.1206], ["O", "2i", 0.1849, 0.0554, 0.8684], ["O", "2i", 0.2306, 0.8915, 0.0897], ["O", "2i", 0.2534, 0.9288, 0.4979], ["O", "2i", 0.4138, 0.2317, 0.9885]]}}, "measured": ["Measured at an unlisted temperature: a = 7.489 Å, b = 7.641 Å, c = 13.791 Å, α = 84.50°, β = 82.85° and γ = 72.58° (Zhang et al., Acta Crystallographica E, 2011; COD 2232179). The relaxed volume is 7.5% smaller. In the measured cell, the relaxed fractional coordinates put every atom but H within 0.14 Å of its measured place, and every H within 0.37 Å. A measured place of H is often rough, above all where it was found with X-rays, which hardly see H and put it too near the atom that it is bonded to."], "notes_on_the_results": {"notes": ["DFT reaches this structure both by itself and after a learned potential has taken the relaxation's first steps. No distortion of lower symmetry was looked for, except any that an order of spins or orbitals brings, so the crystal may be unstable against one.", "Another state ties with parallel spins, which are shown by convention.", "Its volume ends 7% smaller than in the measured structure from which it began. The calculation leaves out thermal and zero-point expansion.", "The strongest bonds, judged by their lengths, form separate C₁₃H₁₀O₃N, MnO₆H₁₂ and H₂O groups, and the shortest contact between those is H–O at 1.63 Å. Between atoms other than H it is O–O at 2.62 Å.", "The magnetic order is undecided, since the lowest states are too close to rank with confidence. The spins lie 7.2 Å or more apart and hardly couple, so they would be paramagnetic at all but the lowest temperatures.", "The band gap is indirect, from the zone-boundary point k = (0.5, 0.5, 0.5) to the zone-boundary point k = (0, 0.5, 0). Both edges of the gap belong to the majority spin. The least direct gap within one spin lies at the zone-boundary point k = (0, 0.5, 0). Here k is in the reciprocal axes of the conventional cell."]}, "run_times": {"relaxation_and_ground_state": ["The learned potential PET-OMat, first guess at the structure, which DFT may not use (79 atoms): 53 s on 4 vCPUs (AMD EPYC).", "r²SCAN+rVV10 single point, 18 runs (spin-polarised): from 7 s (79 atoms, 12 k-points, light settings) to 2.4 min (79 atoms, 96 k-points) on 16 vCPUs, summing to 8.6 min.", "r²SCAN+rVV10 relaxation, 7 runs (spin-polarised): from 39 s (79 atoms, 60 k-points, 2 steps) to 2.2 min (158 atoms, 48 k-points, 2 steps) on 16 vCPUs, summing to 8.2 min.", "r²SCAN+rVV10 single point with band energies, 2 runs (79 atoms, 96 k-points, spin-polarised): 81 s (bands at 45 k-points) and 4.0 min (bands at 94 k-points) on 16 vCPUs.", "Together these used 6.0 vCPU-hours."]}}